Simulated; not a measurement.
{"formula": "BaTaS3", "space_group": "Pnma", "property": "plasma frequency and Fermi velocity", "method": {"name": "r²SCAN", "program": "The DFT code and BoltzTraP2 26.3.1", "known_error": "In our tests on 28 metals, its plasma frequencies missed the measured ones by 13% in the median and were mostly too high, most of all in the magnets Fe and FeSn, at 1.7 and 2.6 times the measured."}, "notes": ["BoltzTraP2 interpolated the bands from 3920 irreducible k-points. The sums over the Fermi surface are at 300 K, without spin–orbit coupling. The plasma frequency is Drude's, unscreened. All electrons are taken to have one mean free path λ, which isn't calculated. Correlations that make electrons heavier are left out."], "structure": {"cell": {"a": 6.855, "b": 9.715, "c": 6.877}, "sites": [["Ba", "4c", 0.0134, 0.25, 0.4984], ["Ta", "4a", 0, 0, 0], ["S", "4c", 0.0005, 0.25, 0.9705], ["S", "8d", 0.2319, 0.515, 0.7321]], "relaxed_in": "r²SCAN", "starting_structure": "a calculated one from the Alexandria database"}, "values": {"plasma_frequency_eV": 4.19, "rms_fermi_velocity_1e5_m_per_s": 7.67, "resistivity_times_mean_free_path_1e-16_ohm_m2": 21.5, "lowest_plasma_frequency_eV": 4.18, "highest_plasma_frequency_eV": 4.21, "resistivity_times_mean_free_path_along_best_axis_1e-16_ohm_m2": 21.3, "resistivity_times_mean_free_path_along_worst_axis_1e-16_ohm_m2": 21.6}, "ground_state": {"method": "r²SCAN", "program": "dft", "energy_above_hull_meV_per_atom": 76, "magnetic_order": "none"}, "notes_on_the_results": {"notes": ["The plasma frequency is 4.21 eV along a, 4.19 along b and 4.18 along c, with a root mean square of 4.19. On their own k-mesh, these sums have 0.26 states per eV and atom at the Fermi level.", "The resistivity times λ is 21.3 × 10⁻¹⁶ Ω m² along a, 21.5 along b and 21.6 along c, with a harmonic mean of 21.5.", "The remaining notes are on the crystal's structure and ground state.", "Another structure of this formula, a measured one (COD 4343774) in space group P6_3/mmc, lies 62 meV per atom below the crystal."]}, "run_times": {"this_property": ["r²SCAN single point with band energies, 15 runs (20 atoms, 96 k-points): from 13 s (bands at 96 k-points) to 2.2 min (bands at 980 k-points) on 16 vCPUs, summing to 14 min.", "BoltzTraP2, band interpolation and Boltzmann transport, 5 runs (20 atoms, 6 bands): from 5 s (220 irreducible k-points) to 13 s (1,400 irreducible k-points) on 4 vCPUs (AMD EPYC), summing to 38 s.", "BoltzTraP2, band interpolation and Boltzmann transport (20 atoms, 6 bands, 3,920 irreducible k-points): 82 s on 32 vCPUs (AMD EPYC).", "Together these used 4.6 vCPU-hours."]}}